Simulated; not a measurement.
{"property": "core-level binding energies and their shifts (XPS)", "surface": "bare AlN(10-10)", "species": "BF3 (boron trifluoride), after a reaction on the surface. It is split into BF2 (bonded to the surface's Al and N) and F (bonded to the surface's Al). Within the adsorbate 1 B–F bond opened.", "structure_from": "r²SCAN+rVV10 in our DFT code relaxed it, after a search with a learned potential. That search was for the whole adsorbate and met this product on the way, so other products may lie lower, and the barrier to it wasn't calculated. In that functional it lies at -3.59 eV from the clean slab and the free adsorbate.", "series": ["Core levels of the products of the adsorption of the compounds MF3 on bare AlN(10-10), changing the central atom M", "Core levels of the products of the adsorption of BF3 on the bare nonpolar faces of hexagonal semiconductors, changing the compound"], "slab": "The slab was cut from the bulk crystal, with 4 bilayers and a bare, relaxed back. The lowest 2 are held. Here its cell has 48 Al, 48 N, B and 3 F in all, on 0.93 nm², which makes 1.08 of the added species per nm².", "definition": "A binding energy is the energy that takes one electron out of that atom's core shell, with the other electrons relaxed and the nuclei held, as in the main line of an X-ray photoelectron spectrum (XPS). It counts from the clean face's vacuum level, with the substrate's own lines held where they are on the clean face, as spectra are aligned in practice. A measured spectrum counts from the sample's Fermi level, and so lies several eV lower, so it's the distances between the lines here, the substrate's included, that compare with one. A shift is this line less the other, so that a positive one is a higher binding energy. Its initial-state part is the change in the depth of the shell's Kohn–Sham level without a hole, and its final-state part is the rest, which is negative where the hole is better screened. Satellites, multiplets and vibrations are left out.", "method": "Plane-wave PAW DFT in VASP 6.6.1, in r²SCAN, HSE06 and PBEsol, all on that one structure, with a cutoff of 450 eV, real-space projectors, Gaussian smearing of 0.05 eV, the Γ point, and the Coulomb kernel cut off across the vacuum. The PAW files are Al_GW, N_GW, B and F. Each energy is the difference of two self-consistent total energies, with and without the hole (ΔSCF). The hole is spherical and has no spin, and the rest of the core is frozen. The runs have no spin. The electron leaves the slab. Our own classical correction turns the thin slab, with a hole in every cell, into a thick solid with one hole. It treats the hole as a charge in a layered dielectric (after Komsa and Pasquarello, Phys. Rev. Lett. 110, 095505, 2013), whose permittivity is the slab's own answer to a field in r²SCAN. With a hole the bands' fillings are held, with few or no empty bands, so VASP's warnings of too few bands and of their order are expected. The energy is minimised until a step gains under 3 meV, or for at most 16 steps (twice, if those still gain over 30), in PBEsol from the ground state's orbitals, and then in each other functional from the last one's. That aims at the state which grows out of the ground state, though where the hole pulls an empty level down, electrons can drift into it. Charges are Bader's, from critic2, and count the hole's own. They're only a rough guide to a shift, since a hole makes its atom's basin swell, and the border between two atoms of one element moves easily. So a species' gain of Bader electrons overstates what the hole draws from the slab, most of all where its atom is bonded to the surface. A bond here is a distance within about 0.4 Å of the sum of two covalent radii.", "scale": "The calculation gives only differences, so each functional is made to match one measured line of each element, which no shift depends on: B 1s at 199.98 eV in BCl3 gas (as given by Beach, 1985); F 1s at 694.31 eV in HF gas (as given by Beach, 1985); Al 2p3/2 at 72.7 eV from the Fermi level in aluminium (as given by Preobrajenski et al., 2021), with HSE06 made to match r²SCAN on AlCl3 gas instead; N 1s at 405.52 eV in NH3 gas (as given by Jana and Herbert, 2023). ", "known_errors": "Our lab check was on OH, water and small molecules on oxides, half of them on TiO₂. r²SCAN missed 14 measured shifts between two lines of one element in one sample by 0.30 eV on average, or 11% of their mean size (HSE06 by 0.31 eV and PBEsol by 0.29 eV), and by 1.1 at most, and had the right sign in 14 of the 14 of 0.2 eV or more. It missed 4 distances between lines of unlike elements by 0.34 eV on average, or 0.16% (HSE06 by 0.26 eV and PBEsol by 0.53 eV), and by 0.5 at most. That met our own marks. It had no case like this one, with such a species on this sort of substrate, so these values' errors may be larger. The scale of Al is set in a metallic crystal, and carries over to other materials less well. On such scales r²SCAN's binding energies of gases were off from measurements by -0.1 to +0.1 eV for Sn, -1.2 to -0.3 eV for Ti, -1.1 to -0.3 eV for Cr, +0.3 to +0.4 eV for Fe and +0.2 to +0.9 eV for Co (at most 0.3%), and no other element was tested. A distance between such a line and another element's has that error too, and shifts between like compounds should be surer. On the molecules by which we chose the PAW files, r²SCAN's shifts differed on average from those of all-electron PySCF, whose whole core relaxes, by 0.10 eV for B (3%; 5 molecules; 0.12 eV in the final-state part alone), 0.03 eV for F (3%; 8 molecules; 0.01 eV in the final-state part alone), 0.15 eV for Al (6%; 6 molecules; 0.09 eV in the final-state part alone) and 0.04 eV for N (1%; 8 molecules; 0.02 eV in the final-state part alone). In tests on a few insulators and semiconductors, a line moved by 0.03 eV on average and 0.16 at most with the holes twice as far apart, at the same coverage (21 holes, in PBEsol); by 0.03 eV on average and 0.10 at most with a thicker slab (9 holes, in PBEsol); by 0.01 eV on average and 0.08 at most with a finer k-mesh (15 holes, in PBEsol); by 0.03 eV on average and 0.13 at most with a cutoff of 600 eV and exact projectors (9 holes, in r²SCAN). Between our thin slabs of one compound, the distance of the substrate's own lines from each other varies by up to about 0.4 eV (0.7 in SrTiO₃). No shift of a surface species from a free molecule was checked against measurements, and such a one also has the error of the face's vacuum level. The lines are for this coverage, and include the field of the species in the other cells. In three PBEsol tests outside metals, a quarter of the coverage moved a line by 0.14 to 0.37 eV, or 14 to 27% of the species' change to the vacuum level. A line also depends on its structure: bonds 0.02 Å shorter moved one molecule's Hf 4f by 0.22 eV.", "substrate": {"about": "Its own lines are of a hole on one atom near the clean slab's middle, which is only 4 Å under its outermost atoms, moved by their initial-state shifts to the mean of that element's atoms there.", "binding_energy_eV": {"Al 2p3/2": {"r²SCAN": 77.53, "HSE06": 77.4, "PBEsol": 77.48}, "N 1s": {"r²SCAN": 401.11, "HSE06": 401.12, "PBEsol": 401.35}}, "electronic_permittivity_in_the_slab's_middle_in_r²SCAN": 4.3, "change_of_the_vacuum_level_from_the_clean_face's_in_r²SCAN_eV": 0.69}, "lines": [{"line": "B 1s", "atom": "B1", "which_is": "B in BF2, bonded to 2 F, and to N of the surface", "atoms_like_it_with_itself": 1, "bond_lengths_ang": {"F": [1.3, 1.44], "surface N": [1.4]}, "height_over_the_clean_face's_outermost_heavy_atom_ang": 1.4, "doubt": "Its energy was slow to settle, probably as electrons drifted into a level that the hole pulls down. So every functional's value may include some or all of that transfer, and a measured line may be split, or lie higher. ", "binding_energy_eV": {"r²SCAN": 199.16, "HSE06": 199.13, "PBEsol": 199.05}, "shifts": [{"from": "free BF3's B bonded to 3 F", "eV": {"r²SCAN": -3.75, "HSE06": -3.73, "PBEsol": -3.7}, "initial-state_part_in_r²SCAN_eV": -0.81, "final-state_part_in_r²SCAN_eV": -2.94}], "in_r²SCAN": {"bader_charge_without_and_with_the_hole_e": [2.35, 1.84], "species'_gain_of_bader_electrons_with_the_hole": 1.01, "correction_for_the_hole's_images_already_included_eV": 3.43}}, {"line": "F 1s", "atom": "F2", "which_is": "F in BF2, bonded to B, and to Al of the surface", "atoms_like_it_with_itself": 1, "bond_lengths_ang": {"B": [1.44], "surface Al": [1.92]}, "height_over_the_clean_face's_outermost_heavy_atom_ang": 1.5, "binding_energy_eV": {"r²SCAN": 693.31, "HSE06": 693.21, "PBEsol": 693.21}, "shifts": [{"from": "free BF3's F bonded to B", "eV": {"r²SCAN": -1.5, "HSE06": -1.6, "PBEsol": -1.58}, "initial-state_part_in_r²SCAN_eV": 0.9, "final-state_part_in_r²SCAN_eV": -2.4}], "in_r²SCAN": {"bader_charge_without_and_with_the_hole_e": [-0.89, -0.08], "species'_gain_of_bader_electrons_with_the_hole": 0.21, "correction_for_the_hole's_images_already_included_eV": 3.5}}, {"line": "F 1s", "atom": "F3", "which_is": "F, bonded to Al of the surface", "atoms_like_it_with_itself": 1, "bond_lengths_ang": {"surface Al": [1.66]}, "height_over_the_clean_face's_outermost_heavy_atom_ang": 1.7, "binding_energy_eV": {"r²SCAN": 689.23, "HSE06": 689.1, "PBEsol": 689.26}, "shifts": [{"from": "free BF3's F bonded to B", "eV": {"r²SCAN": -5.57, "HSE06": -5.72, "PBEsol": -5.52}, "initial-state_part_in_r²SCAN_eV": -3.34, "final-state_part_in_r²SCAN_eV": -2.23}], "in_r²SCAN": {"bader_charge_without_and_with_the_hole_e": [-0.86, -0.01], "species'_gain_of_bader_electrons_with_the_hole": 0.13, "correction_for_the_hole's_images_already_included_eV": 3.57}}, {"line": "F 1s", "atom": "F4", "which_is": "F in BF2, bonded to B", "atoms_like_it_with_itself": 1, "bond_lengths_ang": {"B": [1.3]}, "height_over_the_clean_face's_outermost_heavy_atom_ang": 2.6, "binding_energy_eV": {"r²SCAN": 692.56, "HSE06": 692.5, "PBEsol": 692.52}, "shifts": [{"from": "free BF3's F bonded to B", "eV": {"r²SCAN": -2.24, "HSE06": -2.32, "PBEsol": -2.27}, "initial-state_part_in_r²SCAN_eV": -0.41, "final-state_part_in_r²SCAN_eV": -1.83}], "in_r²SCAN": {"bader_charge_without_and_with_the_hole_e": [-0.81, 0.0], "species'_gain_of_bader_electrons_with_the_hole": 0.25, "correction_for_the_hole's_images_already_included_eV": 3.73}}, {"line": "Al 2p3/2", "atom": "Al5", "which_is": "surface Al bonded to 3 N, and to F of the species", "atoms_like_it_with_itself": 2, "bond_lengths_ang": {"N": [1.87, 1.87, 1.97], "species F": [1.66]}, "height_over_the_clean_face's_outermost_heavy_atom_ang": 0.1, "binding_energy_eV": {"r²SCAN": 78.46, "HSE06": 78.37, "PBEsol": 78.35}, "shifts": [{"from": "the substrate's own line", "eV": {"r²SCAN": 0.93, "HSE06": 0.97, "PBEsol": 0.87}, "initial-state_part_in_r²SCAN_eV": 0.4, "final-state_part_in_r²SCAN_eV": 0.53}], "in_r²SCAN": {"bader_charge_without_and_with_the_hole_e": [2.44, 2.8], "range_of_the_like_atoms'_initial-state_shifts_from_this_one_eV": [0.0, 0.07], "correction_for_the_hole's_images_already_included_eV": 3.3}}, {"line": "N 1s", "atom": "N6", "which_is": "surface N bonded to 3 Al, and to B of the species", "atoms_like_it_with_itself": 1, "bond_lengths_ang": {"Al": [1.96, 1.96, 1.97], "species B": [1.4]}, "height_over_the_clean_face's_outermost_heavy_atom_ang": 0.1, "binding_energy_eV": {"r²SCAN": 402.84, "HSE06": 402.87, "PBEsol": 402.99}, "shifts": [{"from": "the substrate's own line", "eV": {"r²SCAN": 1.73, "HSE06": 1.74, "PBEsol": 1.63}, "initial-state_part_in_r²SCAN_eV": 1.09, "final-state_part_in_r²SCAN_eV": 0.64}], "in_r²SCAN": {"bader_charge_without_and_with_the_hole_e": [-2.35, -1.75], "correction_for_the_hole's_images_already_included_eV": 3.32}}], "agreement_of_the_functionals": {"shifts_whose_sign_they_agree_on": 6, "shifts_whose_sign_they_disagree_on": 0, "their_mean_span": "0.11 eV, or 4% of the shifts' mean size"}, "clean_face's_top_atoms'_binding_energies_in_r²SCAN_eV": ["N bonded to 3 Al, 0.0 Å deep: 400.17", "Al bonded to 3 N, 0.2 Å deep: 78.31", "Al bonded to 4 N, 0.8 Å deep: 77.14", "N bonded to 4 Al, 0.8 Å deep: 401.69"], "structure": {"about": "In Å, with z along the outward normal. The atoms with lines are numbered, and the rest of the species and the slab's nearest atoms follow.", "cell_ang": [[10.556, 0.0, 0.0], [-4.685, 8.773, 0.0], [0.0, 0.0, 22.0]], "atoms": ["B1 0.00 0.00 0.00", "F2 -0.65 1.29 0.08", "F3 1.44 -2.61 0.33", "F4 0.18 -0.45 1.21", "Al5 1.24 -2.26 -1.27", "N6 0.31 -0.52 -1.27", "N 0.13 -3.44 -2.22", "N 2.83 -1.99 -2.22", "Al -1.18 2.27 -1.49", "Al -1.38 -0.78 -2.23", "Al 1.46 0.74 -2.23", "N -2.21 0.91 -2.24", "N 0.52 2.37 -2.24", "Al -3.66 3.64 -2.15", "Al -0.94 5.09 -2.15", "N -2.01 3.82 -1.43", "N 3.05 0.90 -1.38", "N -2.40 -2.01 -1.38", "Al 3.88 -0.65 -1.57", "Al -1.57 -3.56 -1.57", "N -1.04 -1.25 -4.02", "N 1.66 0.19 -4.02", "Al -0.14 -2.93 -4.04", "Al 2.56 -1.49 -4.04"]}, "run_times": ["the ground state of a slab in VASP, in PBEsol and then r²SCAN and then HSE06, with its answer to a field (100 atoms): 530 s on 16 vCPUs (AMD EPYC).", "a core hole of a slab in VASP, in PBEsol and then r²SCAN and then HSE06, 6 runs (100 atoms): 246 to 572 s each on 16 vCPUs (AMD EPYC, Intel Xeon)."]}